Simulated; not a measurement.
{"formula": "WCo3", "space_group": "Pmmn", "property": "surface energy and work function", "of": {"face": "(0 0 1)", "termination": "2 Co, with Co at 0.67 Å beneath it as cut"}, "method": {"name": "r²SCAN on a slab", "program": "dft", "known_error": "In our r²SCAN tests on four faces of Fe and Ni, work functions were 0.25 to 1.0 eV too low, and Fe's mean surface energy matched measurement; other magnets' are untested."}, "notes": ["The slab was started in the crystal's magnetic order, and no other was tried at the face.", "The surface stress is rough: in our test on one face of a metal, it went from 0.8 to 1.9 N/m with the mesh and the thickness.", "The moments are sizes, for each element's outermost atoms, however deep those lie. Each is within a sphere whose radius is about 0.4 of its atom's shortest bond, so a change in that bond at the face changes the value by that alone.", "The cut breaks 37.8 Co–Co (2.47 to 2.52 Å) and 18.9 W–Co (2.56 Å) bonds per nm², for the two new faces together.", "The slab is bare and stoichiometric. A learned potential (PET-OMat) chose its cut and starting positions, from which r²SCAN relaxed it. A reconstruction may have been missed, and no other thickness was tried.", "The values leave out spin–orbit coupling.", "The remaining notes are on the crystal's structure and ground state.", "r²SCAN puts the magnetic metals Cr, Fe and Co too low in energy beside many of their compounds, so one that has been made can seem unstable, most of all where that element is among its competing phases.", "r²SCAN can give a metal moments that are too large, or that the real one lacks, and can choose the wrong order."], "values": {"surface_energy_J_per_m2": 2.63, "work_function_eV": 4.81, "tensile_surface_stress_averaged_over_directions_N_per_m": 2.1, "outer_atoms_move_out_from_slab_middle_A": {"Co": -0.02}, "moment_within_spheres_of_topmost_atoms_μB": {"Co": 1.67}, "their_moment_within_spheres_in_the_crystal_μB": {"Co": 1.12}}, "structure": {"origin_choice": 2, "cell": {"a": 4.128, "b": 5.124, "c": 4.39}, "sites": [["W", "2a", 0.25, 0.25, 0.1619], ["Co", "2b", 0.25, 0.75, 0.1828], ["Co", "4e", 0.25, -0.0024, 0.6645]], "relaxed_in": "r²SCAN", "starting_structure": "a calculated one from the Alexandria database", "slab": {"atoms": 32, "thickness_A": 17.6, "surface_cell": {"a": 4.13, "b": 5.12, "gamma": 90.0}}}, "ground_state": {"method": "r²SCAN", "program": "dft", "energy_above_hull_meV_per_atom": 105, "magnetic_order": "antiferromagnetic"}, "notes_on_the_results": {"notes": ["The remaining notes are on the crystal's structure and ground state.", "Another structure of this formula, a measured one (COD 1524836) in space group P6_3/mmc, lies 17 meV per atom below the crystal."]}, "run_times": {"this_property": ["The learned potential PET-OMat, first guess at the structure, which DFT may not use (16 atoms): 7 s on 4 vCPUs (AMD EPYC).", "The learned potential PET-OMat, screening and relaxations of candidate slabs, 3 runs (at most 96 atoms): from 26 s (1 face) to 2.0 min (12 faces) on 16 vCPUs (AMD EPYC), summing to 3.4 min.", "r²SCAN relaxation in a fixed cell, 4 runs (spin-polarised, cell with vacuum): from 65 s (32 atoms, 72 k-points, 5 steps) to 4.2 min (48 atoms, 45 k-points, 6 steps) on 16 vCPUs (AMD EPYC), summing to 10 min.", "r²SCAN single point, 7 runs (spin-polarised): from 34 s (16 atoms, 1,232 k-points) to 6.0 min (48 atoms, 98 k-points, cell with vacuum) on 16 vCPUs, summing to 15 min.", "Together these used 7.7 vCPU-hours.", "These runs were for 4 cuts of its faces together."]}}